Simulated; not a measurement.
{"formula": "Pt2Ag13", "space_group": "P-1", "property": "electric field gradients and quadrupole couplings", "method": {"name": "r²SCAN", "program": "dft", "known_error": "These runs use's own PAW data, which differ from the ground state's."}, "notes": ["The gradients are for atoms at rest. Vzz is the tensor's principal value of largest size. A site's number counts its element's sites in the structure's order.", "Spin–orbit coupling is left out, which can move the gradients at and beside Pt. In our tests it moved some heavy elements' by next to nothing, and Bi's in Bi₂Se₃ by over half.", "We haven't compared a gradient at Pt with measurement, so the known error doesn't cover it."], "caution": "Some of these results are doubtful; see the notes after them.", "values": {"sites": {"Pt": {"Vzz_1e21_V_per_m2": -3.03, "asymmetry": 0.66, "Vzz_axis": "along its bonds to Ag and Pt"}, "Ag1": {"Vzz_1e21_V_per_m2": -5.03, "asymmetry": 0.22}, "Ag2": {"Vzz_1e21_V_per_m2": -3.24, "asymmetry": 0.66}, "Ag3": {"Vzz_1e21_V_per_m2": -3.25, "asymmetry": 0.09}, "Ag4": {"Vzz_1e21_V_per_m2": -3.45, "asymmetry": 0.47}, "Ag5": {"Vzz_1e21_V_per_m2": null}, "Ag6": {"Vzz_1e21_V_per_m2": -4.01, "asymmetry": 0.1}, "Ag7": {"Vzz_1e21_V_per_m2": -3.75, "asymmetry": 0.54}}}, "structure": {"cell": {"a": 4.988, "b": 7.044, "c": 7.626, "alpha": 72.39, "beta": 84.02, "gamma": 90.47}, "sites": [["Pt", "2i", 0.0653, 0.1294, 0.5999], ["Ag", "1a", 0, 0, 0], ["Ag", "2i", 0.1325, 0.2636, 0.2045], ["Ag", "2i", 0.199, 0.3952, 0.8], ["Ag", "2i", 0.2627, 0.5308, 0.4017], ["Ag", "2i", 0.333, 0.6637, 0.999], ["Ag", "2i", 0.3984, 0.8001, 0.5975], ["Ag", "2i", 0.4672, 0.9316, 0.2016]], "relaxed_in": "r²SCAN", "starting_structure": "a calculated one from the Alexandria database"}, "ground_state": {"method": "r²SCAN", "program": "dft", "energy_above_hull_meV_per_atom": 10, "magnetic_order": "none"}, "notes_on_the_results": {"notes": ["In 10²¹ V/m², Vzz comes out as +0.74 (asymmetry 0.95) at Ag5. That isn't given as a value, since it changes much with the k-points.", "At Pt, a coarser mesh of k-points changes the gradient by 18%.", "By Löwdin's projections in the DFT code, Pt's d orbitals hold 9.33 electrons, and dxy + dx²−y² − (dxz + dyz)/2 − dz² is +0.05, with z along the axis of Vzz. These counts move charge from anions to cations, so they compare only between sites with like neighbours, and to about 0.03 electron. A positive imbalance makes Vzz more positive, but uneven p orbitals, which aren't counted, often outweigh it.", "The gradient at Pt is what is left of large parts that cancel.", "At Ag1, Ag2, Ag3, Ag4, Ag6 and Ag7, a coarser mesh of k-points may change the gradient by up to a quarter, or by 0.04 × 10²¹ V/m² where it is small.", "Where the asymmetry is near 1, Vzz's sign and axis say little."]}, "run_times": {"this_property": ["r²SCAN single point with electric field gradients (15 atoms, 819 k-points): 2.2 min on 16 vCPUs (Intel Xeon).", "r²SCAN single point with electric field gradients on a coarser k-mesh as a check (15 atoms, 360 k-points): 36 s on 16 vCPUs (Intel Xeon).", "r²SCAN single point (15 atoms, 360 k-points): 81 s on 16 vCPUs (Intel Xeon).", "Together these used 67 vCPU-minutes."]}}